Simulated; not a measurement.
{"formula": "BaZnF4", "space_group": "Pnma", "property": "band gap", "method": {"name": "HSE06, without phonons or spin–orbit coupling, but for the values that name the coupling", "program": "dft"}, "notes": ["HSE06's band edges were sought on its k-mesh, at points where the ground state's bands lie at or near their edges, and where its own levels pointed to a narrower gap. So a place that symmetry doesn't fix is usually taken from those bands, and is only rough.", "Coordinates of k are in the reciprocal axes of the conventional cell."], "caution": "The crystal's structure or ground state is in some doubt; see the notes after the results.", "values": {"band_gap_eV": 7.02, "gap_type": "indirect", "valence_top_at": "near k = (0, 0.48, 0)", "conduction_bottom_at": "Γ", "least_direct_gap_eV": 7.11, "least_direct_gap_at": "Γ", "band_gap_with_spin_orbit_eV": 7.01}, "structure": {"cell": {"a": 5.763, "b": 4.24, "c": 14.493}, "sites": [["Ba", "4c", 0.2494, 0.25, 0.1029], ["Zn", "4c", 0.2823, 0.25, 0.8393], ["F", "4c", 0.0167, 0.25, 0.9267], ["F", "4c", 0.1054, 0.25, 0.7245], ["F", "4c", 0.2132, 0.25, 0.3306], ["F", "4c", 0.4928, 0.25, 0.9455]], "relaxed_in": "r²SCAN", "starting_structure": "a calculated one from the Materials Project"}, "ground_state": {"method": "r²SCAN", "program": "dft", "energy_above_hull_meV_per_atom": 8, "band_gap_eV": 5.34, "magnetic_order": "none"}, "notes_on_the_results": {"notes": ["The gap with spin–orbit coupling is HSE06's, less the 0.01 eV that the coupling takes from the gap in r²SCAN on this structure.", "The remaining notes are on the crystal's structure and ground state.", "The crystal's relaxation began in space group Pmn2_1 with 24 atoms in the primitive cell, and ended within 0.03 Å of the higher symmetry of space group Pnma.", "Another structure of this formula, a measured one (COD 2104455) in space group Cmc2_1, lies 6 meV per atom below the crystal."], "on_the_method": {"known_error": "In our tests on 19 halides to which it gave over 6 eV, HSE06 was 2 eV narrower than the measured gap on average."}}, "run_times": {"this_property": ["HSE06 single point with band energies (24 atoms, 18 k-points, bands at 5 k-points): 21 s on 16 vCPUs (AMD EPYC).", "r²SCAN+SOC single point with band energies (24 atoms, 24 k-points, with a search for the band edges over many further k-points): 19 s on 16 vCPUs (AMD EPYC).", "Together these used 11 vCPU-minutes.", "Of these, the runs added for a study of the band edges with spin–orbit coupling (methods run: r²SCAN+SOC) used 5.1 vCPU-minutes.", "A calculation may also rest on runs that weren't added for it."]}}